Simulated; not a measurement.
{"formula": "Cu2ZnSiS4", "space_group": "I-42m", "property": "point defect", "of": {"defect": "S vacancy"}, "method": {"name": "DD-RSH-CAM supercell at one k-point, with the atoms held where r²SCAN left them after a search in PBEsol, and corrected for its size", "program": "VASP 6.6.1, with our DFT code for the band gap and the permittivities, and pydefect 0.10.1 for the correction", "known_error": "Seven anion vacancies' levels were 0.2 eV from measured ones on average."}, "notes": ["Charges from +2 to −4 were calculated, in a supercell of 48 atoms whose images lie 9.8 Å apart. There, at one mean-value k-point, away from Γ, VASP relaxed 21 defect structures with PBEsol, and then, with r²SCAN, the best at each charge that the defect held. A relaxation stops, often at its first step in the second functional, once it is predicted to gain under 4 meV more in the first or 8 meV in the second, and that gain is counted. One that runs out of steps may have up to 50 meV left. The size correction (after Kumagai and Oba) uses a static permittivity of 8.4 to 9.4 by axis.", "Only the nearest neighbours are listed, so longer bonds may be left out.", "The remaining notes are on the crystal's structure and ground state.", "r²SCAN puts Cu's and Ag's filled d levels too high, so such a compound's gap is typically 0.6 to 1.1 eV too narrow, and can close."], "caution": "Some of these results are doubtful; see the notes after them.", "values": {"host_band_gap_eV": 3.18, "stable_charges": null, "transition_levels": [{"charges": "+2/0", "above_valence_band_eV": null, "below_conduction_band_eV": null}, {"charges": "0/-1", "above_valence_band_eV": null, "below_conduction_band_eV": null}, {"charges": "-1/-2", "above_valence_band_eV": null, "below_conduction_band_eV": null}]}, "structure": {"cell": {"a": 5.225, "c": 10.486}, "sites": [["Cu", "4d", 0, 0.5, 0.25], ["Zn", "2a", 0, 0, 0], ["Si", "2b", 0, 0, 0.5], ["S", "8i", 0.2333, 0.2333, 0.3772]], "relaxed_in": "r²SCAN", "starting_structure": "a calculated one from the Alexandria database"}, "ground_state": {"method": "r²SCAN", "program": "our DFT code", "energy_above_hull_meV_per_atom": 0, "magnetic_order": "none"}, "notes_on_the_results": {"notes": ["VASP then ran DD-RSH-CAM on seven of the defect's structures and on the perfect cell, with the atoms held. Those are the states that were stable in r²SCAN or might become so, and the hybrid hasn't tested any other charge. The valence-band top is the perfect cell's highest level, moved by r²SCAN's step from its k-point to the true top, and the gap of 3.2 eV is DD-RSH-CAM's by our DFT code. DD-RSH-CAM's share of exact exchange falls from 100% at short range to 15% at long range, which is the inverse of the crystal's electronic permittivity, and is half way between at 0.4 Å. In our tests DD-RSH-CAM gives Cu₂O its measured gap, but makes those of CuCl, CuBr and CuI 0.5 to 0.8 eV too wide.", "The study in r²SCAN has these doubts. A separate search, for the crystal's doping limits, found this defect lower, with a formation energy at the valence-band top of 3.68 eV at a charge of −1. So which charges are stable isn't settled, nor is any level or energy that this undercuts. The hybrid ran only on its structures, so a level beside a charge of 0, −1 and −2 isn't settled here either.", "As the Fermi level rises through the gap, the defect's charge seems to go from +2 to 0, then −1, then −2. (+2/0) isn't settled, and came out 0.63 eV above the valence-band top and 2.55 eV below the conduction-band bottom. It takes more than one electron at once (negative U), and there the charge +1 lies 0.54 eV higher. (0/−1) isn't settled, and came out 2.28 eV above the valence-band top and 0.90 eV below the conduction-band bottom. (−1/−2) isn't settled, and came out 2.68 eV above the valence-band top and 0.50 eV below the conduction-band bottom.", "Counting from the valence-band top, the study from r²SCAN's energies, in HSE06's gap of 2.5 eV, has (+2/0) at 0.40 eV; (0/−1) at 1.90 eV; (−1/−2) at 1.94 eV. That puts (+2/0) 2.15 eV, (0/−1) 0.64 eV and (−1/−2) 0.60 eV below HSE06's conduction-band bottom. Not all of that study's levels are settled.", "At a charge of +2, one Si atom nearby moves 1.0 Å away from the site, and then has 3 S at 2.10 Å. At a charge of 0, its nearest Si (at first 2.15 Å away) moves about 0.2 Å inwards, its 2 nearest Cu (at first 2.28 Å away) move about 0.55 Å outwards, and its nearest Zn (at first 2.35 Å away) moves about 0.6 Å inwards. At a charge of −1, with one unpaired electron and 61% of the atoms' spin on one Si, one Zn and two Cu, one Zn atom nearby moves 1.1 Å towards the site, and then has 2 Cu at 2.54 Å, 1 Si at 2.67 Å and 3 S at 2.68 to 2.90 Å. At a charge of −2, one Zn atom nearby moves 1.6 Å towards the site, and then has 1 Si at 2.39 Å and 2 Cu at 2.42 Å.", "At a charge of −3, DD-RSH-CAM leaves a force of 0.8 eV/Å, net of any in the perfect cell, on an atom of a localised state that misses being stable by 0.35 eV, so that state might gain up to some tenths of an eV by relaxing.", "Another form of this crystal is 4 meV per atom lower, so this one may be unstable to a distortion that this supercell can't hold."]}, "run_times": {"this_property": ["Our DFT code, r²SCAN DFPT permittivity and Born charges with their ground state (8 atoms, 5×5×5 k-mesh, further k-points of its own for the field's response): 40 s on 4 vCPUs (AMD EPYC).", "Our DFT code, RPA@r²SCAN dielectric matrix at one q-point with its ground state (8 atoms, 9 k-points, 1,285 empty bands, 150 eV screening cutoff): 37 s on 16 vCPUs (AMD EPYC).", "Our DFT code, DD-RSH-CAM single point (8 atoms, 75 k-points): 26 s on 16 vCPUs (AMD EPYC).", "Our DFT code, DD-RSH-CAM's screened stand-in single point with band energies (8 atoms, 75 k-points, bands at 3 k-points): 53 s on 16 vCPUs (AMD EPYC).", "Our DFT code, r²SCAN single point (8 atoms, 75 k-points): 6 s on 4 vCPUs (AMD EPYC).", "Our DFT code, HSE06 single point with band energies (8 atoms, 75 k-points, bands at 3 k-points): 46 s on 16 vCPUs (AMD EPYC).", "Our DFT code, r²SCAN single point with band energies (8 atoms, 147 k-points, bands at 4 k-points): 6 s on 4 vCPUs (AMD EPYC).", "Our DFT code, r²SCAN DFPT Γ-point phonons, permittivity and Born charges with their ground state (8 atoms, 5×5×5 k-mesh, further k-points of its own for the field's response): 24 s on 16 vCPUs (AMD EPYC).", "pydefect, finite-size charge corrections, 29 runs: 2 to 3 s each on 4 vCPUs (AMD EPYC), summing to 63 s.", "Its runs, timed or not, include those on the perfect crystal, and the semilocal search for the defect's structures."]}}